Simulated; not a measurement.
{"formula": "MgIr2Si2", "space_group": "P4/nmm", "property": "optical response and colour of a metal", "method": {"name": "r²SCAN", "program": "dft", "known_error": "In our tests on 21 metals, its reflectance near 633 nm missed the measured one by 4 percentage points in the median, but by 19 to 28 in copper, TiN and AuAl₂, and in an earlier test by 38 in VN."}, "notes": ["The spectrum is that of independent particles, without local fields or spin–orbit coupling. The free electrons' damping isn't calculated, but taken as 0.1 eV. The transitions between bands are smeared by 0.1 eV, and their lifetimes, which would smooth peaks and dips, are left out.", "A reflectance is a flat surface's at normal incidence, and the colour is that of its mirror reflection in daylight. They and ε are means over polarisations. The film is free-standing and has that mean ε, and the sunlight is AM1.5G. The sphere is far smaller than the wavelength, and a value for a range is a mean over photon energy.", "The lowest plasmon is taken as the first energy at which ε₁ rises through zero with an ε₂ under 2, or under 5 if that zero is sharp. The strongest peak of energy loss can lie far higher. Over 8 eV ε₁ often grazes zero, so the plasmon can be many eV wide, and another zero could have counted. Its energy hasn't been tested against measurement."], "structure": {"origin_choice": 2, "cell": {"a": 3.928, "c": 10.199}, "sites": [["Mg", "2c", 0.25, 0.25, 0.242], ["Ir", "2a", 0.75, 0.25, 0], ["Ir", "2c", 0.25, 0.25, 0.6373], ["Si", "2b", 0.75, 0.25, 0.5], ["Si", "2c", 0.25, 0.25, 0.8694]], "relaxed_in": "r²SCAN", "starting_structure": "a calculated one, made by putting other elements into a structure from the Materials Project or the Crystallography Open Database and relaxing it with the learned potential PET-OMat"}, "values": {"unscreened_plasma_energy_of_free_electrons_eV": 4.54, "least_unscreened_plasma_energy_over_polarisations_eV": 3.14, "polarisation_of_plasmon_and_onset": "across c", "lowest_plasmon_eV": 22.18, "interband_onset_eV": null, "reflectance_percent": {"450 nm": 56, "550 nm": 54, "633 nm": 57, "650 nm": 57}, "permittivity_at_633_nm": {"ε1": -3.6, "ε2": 26}, "interband_ε2": {"0.5 eV": 35, "0.75 eV": 30, "1 eV": 25, "1.25 eV": 26, "1.5 eV": 29, "2 eV": 25, "3 eV": 12, "5 eV": 7.0}, "plasmonic_quality_−ε1/ε2_at_633_nm": 0.14, "colour_CIELAB": {"L*": 79, "a*": 3, "b*": 0, "C*": 3}, "sunlight_absorbed_by_an_opaque_piece_percent": 41, "daylight_through_a_10_nm_film_percent": 22, "width_of_hyperbolic_range_eV": 0.0, "absorption_of_a_small_sphere_in_water_um2_per_um3": {"400 to 700 nm": 15, "700 to 1350 nm": 5.4}, "mean_interband_ε2_from_800_to_2500_nm": 28}, "ground_state": {"method": "r²SCAN", "program": "dft", "energy_above_hull_meV_per_atom": 27, "magnetic_order": "none"}, "notes_on_the_results": {"notes": ["The free electrons' plasma energy is 4.54 eV (5.1 across c and 3.1 along c). The plasmon is given for light polarised across c, where the crystal conducts best. That polarisation's ε₁ first rises through zero at 2.19 eV, but with an ε₂ of 13 that is too damped to count as a plasmon. The lowest zero that is sharp, or has little loss, is the plasmon at 22.18 eV.", "Up to 8 eV, the mean ε₂ of the transitions between bands has a local peak of 29 at 1.5 eV. For light polarised across c, the ε₂ of the transitions between bands is already over 1 at 0.3 eV, the lowest energy that is looked at, so no onset is given. A clear window, in which it stays under 1 just above the plasmon, is looked for only where the plasmon lies under 5 eV.", "At 633 nm, by axis, ε is −1.4 + 15i across c and −8.0 + 47i along c. Depending on the polarisation, it reflects 51% across c and 69% along c, a contrast of 18 points.", "The absorption of a small sphere of it in water has no strong, clear peak between 0.5 and 5 eV, but rises to 62 μm² per μm³ by 5 eV. The sphere's plasmon needs ε₁ near −3.5 and a small ε₂.", "From 0.49 eV to 1.85 eV, ε₁ is negative for one polarisation and positive for another, and that is the widest of several such stretches. But to count as hyperbolic it has to be larger in size than ε₂ in both, and no such range is 0.05 eV wide. Within that stretch it comes nearest at 0.97 eV, where ε is −17 + 24i across c and 24 + 34i along c."]}, "run_times": {"this_property": ["r²SCAN single point with independent-particle optics (10 atoms, 384 k-points, 68 empty bands): 22 min on 4 vCPUs (AMD EPYC)."]}}